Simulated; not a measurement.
{"formula": "KBH4", "space_group": "P4_2/nmc", "property": "point defect", "of": {"defect": "interstitial B"}, "method": {"name": "HSE06 supercell at one k-point, with the atoms held where r²SCAN left them after a search in PBEsol, and corrected for its size", "program": "VASP 6.6.1, with our DFT code for the band gap and the permittivities, and pydefect 0.10.1 for the correction"}, "notes": ["VASP then ran HSE06 on six of the defect's structures and on the perfect cell, with the atoms held. Those are the states that were stable in r²SCAN or might become so, and the hybrid hasn't tested any other charge. The valence-band top is the perfect cell's highest level, moved by r²SCAN's step from its k-point to the true top, and the gap of 7.4 eV is HSE06's by our DFT code.", "Each charge's spin was chosen at a k-point that splits degenerate levels, and in PBEsol unless another came close there, so a higher one may be the true one. Only its likeliest places were calculated, so a lower one may have been missed. Only the nearest neighbours are listed, so longer bonds may be left out.", "The remaining notes are on the crystal's structure and ground state.", "The gap in r²SCAN is typically 20 to 30% too narrow, by our tests."], "caution": "Some of these results are doubtful; see the notes after them.", "values": {"host_band_gap_eV": 7.4, "stable_charges": [3, 1, 0, -1], "further_charges_may_be_stable": true, "transition_levels": [{"charges": "+3/+1", "above_valence_band_eV": 1.26, "below_conduction_band_eV": 6.14}, {"charges": "+1/0", "above_valence_band_eV": 4.24, "below_conduction_band_eV": 3.16}, {"charges": "0/-1", "above_valence_band_eV": 4.85, "below_conduction_band_eV": 2.56}]}, "structure": {"origin_choice": 2, "cell": {"a": 4.676, "c": 6.555}, "sites": [["K", "2a", 0.75, 0.25, 0.75], ["B", "2b", 0.75, 0.25, 0.25], ["H", "8g", 0.25, 0.5362, 0.6423]], "relaxed_in": "r²SCAN", "starting_structure": "a measured one, of the deuterated compound, from the Crystallography Open Database"}, "ground_state": {"method": "r²SCAN", "program": "our DFT code", "energy_above_hull_meV_per_atom": 0, "magnetic_order": "none"}, "notes_on_the_results": {"notes": ["Charges from +3 to −3 were calculated, in a supercell of 96 atoms whose images lie 11.4 Å apart. There, at one mean-value k-point, away from Γ, VASP relaxed about 37 defect structures with PBEsol, and then, with r²SCAN, the best at each charge that the defect held. A relaxation stops, often at its first step in the second functional, once it is predicted to gain under 4 meV more in the first or 8 meV in the second, and that gain is counted. One that runs out of steps may have up to 50 meV left. The size correction (after Kumagai and Oba) uses a static permittivity of 4.2 to 4.6 by axis.", "As the Fermi level rises through the gap, the defect's charge goes from +3 to +1, then 0, then −1. (+3/+1) lies 1.26 eV above the valence-band top and 6.14 eV below the conduction-band bottom. It takes more than one electron at once (negative U), and there the charge +2 lies 0.40 eV higher. (+1/0) lies 4.24 eV above the valence-band top and 3.16 eV below the conduction-band bottom. (0/−1) lies 4.85 eV above the valence-band top and 2.56 eV below the conduction-band bottom.", "Counting from the valence-band top, the study from r²SCAN's energies, in the same gap, has (+3/+1) at 1.12 eV; (+1/0) at 4.04 eV; (0/−1) at 4.84 eV.", "At a charge of +3, it has 5 H at 1.26 to 1.45 Å, and 3 H atoms have moved 1.7 to 2.0 Å off their sites. At a charge of +1, it has 3 H at 1.19 to 1.32 Å, and 3 H atoms have moved 1.4 to 1.8 Å off their sites. At a charge of 0, with one unpaired electron and 77% of the atoms' spin on two B, it has 2 H at 1.21 Å, and 2 H atoms have moved 1.7 to 1.8 Å off their sites. At a charge of −1, it has 2 H at 1.23 Å, and 2 H atoms have moved 1.7 to 1.8 Å off their sites.", "In the study in r²SCAN, the last hole at a charge of +3 is bound hardly more deeply, if at all, than one that traps itself in the perfect crystal, which gains 1.51 eV with its self-interaction avoided. So it may belong or pass to the host, and that charge may not be stable. HSE06 often makes so wide a gap too narrow, by a few tenths of an eV or, in the widest, by over 2 eV, so levels may lie further from one edge or both than is given, and one just inside the true gap may be missed.", "The search started with this B in the crystal's open spaces, in a bond, and sharing a site with an atom of each element, though the outermost charges may have begun only in the open spaces. Where that left a charge with several likely forms, r²SCAN relaxed each, and chose among them. At +2 the hybrid was also run on a form or spin that lay a little higher, and took the lower by its own energies. A lower form that none of the starts leads to isn't ruled out."], "on_the_method": {"known_error": "This sort of defect wasn't checked systematically, but donors' levels deeper than 0.1 eV were 0.3 eV from measured ones on average, and anion vacancies' 0.5 eV."}}, "run_times": {"this_property": ["Our DFT code, r²SCAN single point (12 atoms, 64 k-points): 6 s on 4 vCPUs (AMD EPYC).", "Our DFT code, HSE06 single point with band energies (12 atoms, 32 k-points, bands at 2 k-points): 12 s on 16 vCPUs (AMD EPYC).", "Our DFT code, r²SCAN single point with band energies (12 atoms, 180 k-points, bands at 4 k-points): 8 s on 4 vCPUs (AMD EPYC).", "Our DFT code, r²SCAN DFPT Γ-point phonons, permittivity and Born charges with their ground state (12 atoms, 64 k-points, further k-points of its own for the field's response): 12 s on 16 vCPUs (AMD EPYC).", "pydefect, finite-size charge corrections, 57 runs: 1 to 5 s each on 4 vCPUs, summing to 2.5 min.", "Its runs, timed or not, include those on the perfect crystal, and the semilocal search for the defect's structures."]}}